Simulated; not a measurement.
{"formula": "TiVCu4In2", "space_group": "P4/mmm", "property": "orbital make-up of the electronic states", "method": {"name": "r²SCAN, with Löwdin's projections of the states", "program": "our DFT code", "known_error": "In our tests on 61 crystals, our DFT code and VASP agreed within 0.05 eV on a centre and 1 point on a share nine times in ten, but another choice of orbitals often changes a share by 10 to 60% of itself, and typically moves a centre by 0.1 eV, or by 0.3 for an early metal's d and 0.7 for a metal's p."}, "notes": ["Our DFT code projects the states on free atoms' orbitals, made orthogonal by Löwdin's method, and our own script averages over energy, so counts and shares are approximate.", "A shell's centre is the mean energy of the middle 80% of its filled states, over all its element's atoms, and its marks are the means around their 10% and 90% points. Its count includes its share of the bonds, so a formally empty shell has one too.", "Energies are from the Fermi level, and states are counted down to −12 eV, or −17 for Ti 3d, V 3d, In 5s and In 5p. A shell may have gaps between its marks, so its centre is a mean and needn't be a level. Weight in a distant band can pull a mark far out, and the centre too.", "Densities of states are of both spins, and are converged to about 5%, except beside narrow peaks and in dips. Those at the Fermi level are averaged over about 0.1 eV, so beside a steep edge they take in its tail.", "The rest of the states lies in shells that aren't named, such as most elements' outer s, or in no orbital, as between the atoms. Most metals' empty p shells aren't projected on, so their neighbours' counts and shares take in part of that weight.", "These states are calculated without spin–orbit coupling, which would split In 5p.", "The remaining notes are on the crystal's structure and ground state.", "r²SCAN can give a metal moments that are too large, or that the real one lacks, and can choose the wrong order."], "caution": "The crystal's structure or ground state is in some doubt; see the notes after the results.", "values": {"filled_shells": {"Ti 3d": {"electrons_per_atom": 3.0, "centre_eV": -2.13, "lower_mark_eV": -5.1, "upper_mark_eV": -0.4}, "V 3d": {"electrons_per_atom": 4.0, "centre_eV": -1.66, "lower_mark_eV": -4.4, "upper_mark_eV": -0.4}, "Cu 3d": {"electrons_per_atom": 9.7, "centre_eV": -3.72, "lower_mark_eV": -4.5, "upper_mark_eV": -2.8}, "In 5s": {"electrons_per_atom": 1.2, "centre_eV": -7.07, "lower_mark_eV": -9.1, "upper_mark_eV": -2.8}, "In 5p": {"electrons_per_atom": 3.0, "centre_eV": -3.63, "lower_mark_eV": -6.5, "upper_mark_eV": -1.1}}, "states_at_the_fermi_level_per_eV_per_atom": 0.46, "mean_states_per_eV_per_atom_in_ranges_from_the_fermi_level": {"−1.5 to 0 eV": 0.51, "−0.3 to 0 eV": 0.31, "0 to 0.3 eV": 0.74, "0 to 1.5 eV": 0.78}, "shares_at_the_fermi_level_percent": {"V 3d": 38, "Ti 3d": 35, "Cu 3d": 8, "In 5p": 7, "In 5s": 1, "the rest": 12}, "states_at_the_fermi_level_per_eV_per_atom_of_its_element": {"Ti 3d": 1.27, "V 3d": 1.39, "Cu 3d": 0.072, "In 5s": 0.017, "In 5p": 0.12}}, "structure": {"cell": {"a": 4.393, "c": 6.159}, "sites": [["Ti", "1a", 0, 0, 0], ["V", "1d", 0.5, 0.5, 0.5], ["Cu", "4i", 0, 0.5, 0.2445], ["In", "1b", 0, 0, 0.5], ["In", "1c", 0.5, 0.5, 0]], "relaxed_in": "r²SCAN", "starting_structure": "a calculated one from the Open Quantum Materials Database"}, "ground_state": {"method": "r²SCAN", "program": "our DFT code", "energy_above_hull_meV_per_atom": 55, "magnetic_order": "antiferromagnetic"}, "notes_on_the_results": {"notes": ["Within 1.5 eV of the Fermi level the density of states, per eV and atom and averaged over about 0.1 eV, is highest (1.14) at +1.45 eV. Within 1.5 eV of the Fermi level it is lowest (0.28) at −0.15 eV.", "The remaining notes are on the crystal's structure and ground state.", "In its magnetic order, a distortion strains the crystal by up to 0.2%, which is averaged out in the structure that is given."]}, "run_times": {"this_property": ["Our DFT code, r²SCAN single point with density of states (16 atoms, 200 k-points, 1,215-point k-mesh for the density of states, spin-polarised): 54 s on 16 vCPUs (AMD EPYC)."]}}